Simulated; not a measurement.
{"formula": "Tl2TeBr6", "space_group": "P4/mnc", "property": "relaxed structure and ground state", "method": {"name": "HSEsol", "program": "dft", "in_general": "The crystal is relaxed with density functional theory in a plane-wave PAW code, using HSEsol, a hybrid of PBEsol with a quarter of exact exchange at short range, with spin. DFT starts from a learned potential's guess (PET-MAD or PET-OMat) where that lies near the starting structure, and from the starting structure too where the guess goes far. A few collinear magnetic orders are tried wherever a moment survives, and the relaxation keeps the starting symmetry unless such an order lowers it. All this is at 0 K, for perfectly ordered crystals, without zero-point energy, spin–orbit coupling, a Hubbard U or long-range dispersion forces. Here r²SCAN relaxes each crystal first and searches its magnetic orders. HSEsol then relaxes it again on a coarser k-mesh, and its energy is corrected to the usual mesh by the change that r²SCAN shows between the two. In HSE06, where we tested it, that leaves an error of about 2 meV per atom in an insulator, and up to 20 in a metal. Where both functionals give a crystal no moments and a gap of over 0.15 eV, and r²SCAN shows that the coarser mesh displaces its structure, that is corrected in the same way.", "caveats": ["Spin–orbit coupling, which is left out, may narrow this gap. In our tests on 202 insulators with thallium, pooled over methods from PBE and r²SCAN to hybrids and G₀W₀, it took 0.15 eV off the gap in the median, and up to 1.0.", "HSEsol keeps HSE06's screening length, which HSE06's authors chose partly by its agreement with 13 solids' measured band gaps, and this crystal may have been among them."]}, "values": {"volume_Å3_per_atom": 32.41, "density_g_per_cm3": 5.78, "formation_energy_eV_per_atom": -0.628, "band_gap_eV": 2.67, "least_direct_gap_eV": 2.89, "magnetic_order": "none"}, "structure": {"cell": {"a": 7.299, "c": 10.951}, "sites": [["Tl", "4d", 0, 0.5, 0.25], ["Te", "2a", 0, 0, 0], ["Br", "4e", 0, 0, 0.2456], ["Br", "8h", 0.2011, 0.3072, 0]], "relaxed_in": "HSEsol", "starting_structure": "a measured one from the Crystallography Open Database", "before_relaxation": {"space_group": "P4/mnc", "cell": {"a": 7.468, "c": 10.682}, "sites": [["Tl", "4d", 0, 0.5, 0.25], ["Te", "2a", 0, 0, 0], ["Br", "4e", 0, 0, 0.255], ["Br", "8h", 0.2292, 0.2883, 0]]}}, "measured": ["Measured at an unlisted temperature: a = 7.468 Å and c = 10.682 Å (Journal of Alloys and Compounds 367, 115, 2004; COD 1533512). The relaxed volume is 2.1% smaller. In the measured cell, the relaxed fractional coordinates put every atom within 0.26 Å of its measured place."], "notes_on_the_results": {"notes": ["Relaxed Tl₂TeBr₆: space group P4/mnc, 18 atoms in the primitive cell, 32.41 Å³ per atom, 5.78 g/cm³", "Neighbours: Tl has 8 Br (4 at 3.41 and 4 at 3.65 Å) [distorted TlBr₈ cube; 4 more Br at 4.16 Å]. Te has 6 Br (4 at 2.68 and 2 at 2.69 Å) [TeBr₆ octahedron]. Br1 has 1 Te at 2.69 Å and 4 Tl at 3.65 Å. Br2 has 1 Te at 2.68 Å and 2 Tl at 3.41 Å.", "DFT ends in this structure both from the starting structure and from a learned potential's guess. Those two relaxations were in r²SCAN, from whose result HSEsol went on.", "Formation energy: −0.628 eV per atom, from hcp Tl (space group P6_3/mmc), trigonal Te (space group P3_121) and solid Br₂ (space group Cmce).", "Magnetism: no moments.", "r²SCAN had relaxed the crystal to 33.94 Å³ per atom.", "Band gap (HSEsol): 2.67 eV, indirect, from Γ to R. The least direct gap is 2.89 eV, at R. Spin–orbit coupling, which is left out, may narrow this gap. In our tests on 202 insulators with thallium, pooled over methods from PBE and r²SCAN to hybrids and G₀W₀, it took 0.15 eV off the gap in the median, and up to 1.0. On this structure r²SCAN's gap is 2.32 eV, and its least direct gap is 2.52 eV."]}, "run_times": {"this_calculation": ["r²SCAN single point, 4 runs (18 atoms): from 15 s (8 k-points) to 36 s (64 k-points) on 4 vCPUs (Intel Xeon), summing to 1.7 min.", "r²SCAN relaxation, 2 runs (18 atoms, 18 k-points): 28 s (5 steps) and 34 s (6 steps) on 4 vCPUs (Intel Xeon).", "r²SCAN relaxation (18 atoms, 64 k-points, 2 steps): 12 s on 16 vCPUs (Intel Xeon).", "HSEsol relaxation (18 atoms, 8 k-points, 5 steps): 3.5 min on 16 vCPUs (Intel Xeon).", "r²SCAN single point with band energies, 2 runs (18 atoms, 36 k-points): 7 s (bands at 21 k-points) and 9 s (bands at 29 k-points) on 16 vCPUs (Intel Xeon).", "r²SCAN single point with band energies, 3 runs (18 atoms, 36 k-points, bands at 10 k-points): 39 to 51 s each on 4 vCPUs (Intel Xeon), summing to 2.2 min.", "HSEsol single point with band energies (18 atoms, 32 k-points, bands at 1 k-point): 76 s on 32 vCPUs (Intel Xeon).", "Together these used 2.1 vCPU-hours."]}}